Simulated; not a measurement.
{"formula": "InAlTe3", "space_group": "Cc", "property": "self-trapping of a carrier as a small polaron", "of": {"carrier": "electron"}, "method": {"name": "r²SCAN+rVV10 supercell at one k-point, searched from several distortions in PBEsol, with the carrier's self-interaction avoided by taking its energy from an orbital of the distorted, neutral cell and its forces from a run with a twentieth of it, and corrected for the cell's size", "program": "VASP 6.6.1, with our DFT code for the permittivities, and pydefect 0.10.1 for the correction", "known_error": "In 34 cases in oxides and halides, of which only three were free holes, it agreed with measurement on whether a carrier traps itself."}, "notes": ["The supercell has 50 atoms, and its images lie 11.8 Å apart. In that cell, at one mean-value k-point, away from Γ, VASP relaxed one starting distortion with PBEsol, and then with r²SCAN+rVV10 the lowest that stayed localised. In r²SCAN+rVV10, at that k-point, the undistorted cell's lowest empty orbital is 54% on Te and 42% on In, counting only what lies within spheres about the atoms, which would miss much of it if it is s-like. The electron's level is the energy of the lowest empty orbital of the distorted, neutral cell.", "A starting distortion around a single atom was calculated for In, and for no other element.", "The values leave out spin–orbit coupling.", "The remaining notes are on the crystal's structure and ground state.", "The gap in r²SCAN+rVV10 is typically 20 to 30% too narrow, by our tests.", "With spin–orbit coupling a gap in r²SCAN+rVV10 is usually too narrow, so it needn't be nearer the real one than the gap without."], "structure": {"cell": {"a": 7.405, "b": 13.027, "c": 7.349, "beta": 106.73}, "sites": [["In", "4a", 0, 0.2481, 0], ["Al", "4a", 0.0296, 0.4167, 0.5079], ["Te", "4a", 0.3629, 0.0712, 0.6335], ["Te", "4a", 0.3873, 0.4259, 0.6466], ["Te", "4a", 0.4001, 0.2603, 0.0996]], "relaxed_in": "r²SCAN+rVV10", "starting_structure": "a calculated one, made by putting other elements into a structure from the Materials Project or the Crystallography Open Database and relaxing it with the learned potential PET-OMat"}, "values": {"trapping_energy_eV": 0.0}, "ground_state": {"method": "r²SCAN+rVV10", "program": "our DFT code", "energy_above_hull_meV_per_atom": 0, "magnetic_order": "none"}, "notes_on_the_results": {"notes": ["A localised electron is only metastable, and costs 0.17 eV more than a free one at the conduction-band bottom. So the trapping energy is given as 0. Its level lies 0.22 eV below that edge, and the distortion costs 0.39 eV.", "33% of its orbital is on one In, with 46% in all on four Te nearby. The In's 4 bonds to Te, of 2.75 to 2.85 Å, lengthen by between 0.11 and 0.16 Å.", "These energies already include pydefect's correction for the cell's small size, mostly for the ions' polarisation beyond it. It lowers the electron's energy by 0.05 eV and deepens its level by 0.11 eV, but those parts depend on the supercell, and only the totals belong to the crystal. The correction uses a high-frequency permittivity of 7.9 to 8.7 by axis, and a static permittivity of 10.4 to 13.3 by axis."]}, "run_times": {"this_property": ["Our DFT code, r²SCAN single point, 2 runs (10 atoms): 8 s (3×3×3 k-mesh) and 29 s (5×5×5 k-mesh) on 4 vCPUs (Intel Xeon 6975P-C).", "Our DFT code, r²SCAN single point with band energies, 2 runs (10 atoms, 3×3×3 k-mesh): 10 s (bands at 26 k-points) and 93 s (bands at 79 k-points) on 4 vCPUs (AMD EPYC).", "Our DFT code, r²SCAN single point with band energies (10 atoms, 3×3×3 k-mesh, bands at 17 k-points): 6 s on 16 vCPUs (Intel Xeon).", "Our DFT code, r²SCAN DFPT Γ-point phonons, permittivity and Born charges with their ground state (10 atoms, 45 k-points, 5×5×5 k-mesh for the density and further k-points of its own for the field's response): 2.6 min on 16 vCPUs (AMD EPYC).", "pydefect, finite-size charge corrections, 2 runs: 4 s each on 4 vCPUs (AMD EPYC)."]}}